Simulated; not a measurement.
{"formula": "C6H6N4O3Pb", "space_group": "P-1", "property": "band gap under pressure", "method": {"name": "r²SCAN+rVV10, from cells of slightly less and more volume with the shape and atoms relaxed, at 0 K", "program": "dft", "known_error": "In our tests of r²SCAN on nine mostly stiff crystals without moments, the gap's dE/d ln V was on average 1.0 eV from the measured one and its dE/dP 7 meV per GPa, though a soft crystal's error per GPa can be many times that."}, "notes": ["Its molecules, chains or layers are only weakly bound to one another, so the modulus, and any slope per GPa, is rough.", "The slopes leave out spin–orbit coupling, which can change them.", "The remaining notes are on the crystal's structure and ground state.", "r²SCAN makes azides too stable beside N₂. So an azide can seem stable though the real one would release energy by giving off N₂.", "The gap in r²SCAN+rVV10 is typically 20 to 30% too narrow, by our tests."], "structure": {"cell": {"a": 6.864, "b": 7.92, "c": 8.559, "alpha": 87.19, "beta": 70.17, "gamma": 69.75}, "sites": [["Pb", "2i", 0.0627, 0.4114, 0.2236], ["C", "2i", 0.1636, 0.9075, 0.6363], ["C", "2i", 0.1626, 0.2216, 0.6051], ["C", "2i", 0.2291, 0.0339, 0.5339], ["C", "2i", 0.3257, 0.6893, 0.4183], ["C", "2i", 0.3478, 0.9822, 0.3655], ["C", "2i", 0.3972, 0.807, 0.3069], ["O", "2i", 0.0701, 0.2532, 0.7622], ["O", "2i", 0.1926, 0.343, 0.51], ["O", "2i", 0.2069, 0.1053, 0.017], ["N", "2i", 0.2088, 0.7389, 0.58], ["N", "2i", 0.21, 0.5351, 0.9174], ["N", "2i", 0.3157, 0.6284, 0.9093], ["N", "2i", 0.4226, 0.7165, 0.9025], ["H", "2i", 0.0662, 0.9442, 0.7672], ["H", "2i", 0.1612, 0.1453, 0.9207], ["H", "2i", 0.2842, 0.9754, -0.0049], ["H", "2i", 0.3615, 0.5504, 0.379], ["H", "2i", 0.4036, 0.0774, 0.283], ["H", "2i", 0.4917, 0.7609, 0.1775]], "relaxed_in": "r²SCAN+rVV10", "starting_structure": "a measured one from the Crystallography Open Database"}, "values": {"gap_slope_with_pressure_meV_per_GPa": -52.7, "gap_slope_with_log_volume_eV": 1.15, "least_direct_gap_slope_with_log_volume_eV": 1.25, "hydrostatic_bulk_modulus_GPa": 21.7}, "ground_state": {"method": "r²SCAN+rVV10", "program": "dft", "energy_above_hull_meV_per_atom": 235, "band_gap_eV": 2.73, "band_gap_with_spin_orbit_eV": 2.72, "magnetic_order": "none"}, "notes_on_the_results": {"notes": ["With 2% less and more volume (steps of 0.02 in ln V), and the shape and atoms relaxed, the pressure changes by +0.47 and −0.40 GPa, which is a bulk modulus of 21.7 GPa. Each 1% of volume changes a by 0.61%, b by 0.09% and c by 0.21%, and the angles too.", "The r²SCAN+rVV10 gap changes by −23 meV when squeezed and by +23 meV when stretched, so dE/d ln V is 1.15 eV and dE/dP is −52.7 meV per GPa.", "The least direct gap changes by −24 meV when squeezed and by +26 meV when stretched, so its dE/d ln V is 1.25 eV and its dE/dP is −57.4 meV per GPa."]}, "run_times": {"this_property": ["r²SCAN+rVV10 relaxation in a fixed cell, 11 runs (40 atoms, 120 k-points): from 22 s (1 step) to 2.1 min (11 steps) on 16 vCPUs (AMD EPYC), summing to 12 min.", "r²SCAN+rVV10 single point with band energies, 3 runs (40 atoms, 36 k-points, bands at 77 k-points): 16 to 18 s each on 16 vCPUs (AMD EPYC), summing to 51 s.", "Together these used 3.3 vCPU-hours."]}}